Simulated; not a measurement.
{"formula": "La2LuSe3", "space_group": "P-3m1", "property": "plasma frequency and Fermi velocity", "method": {"name": "r²SCAN+rVV10", "program": "The DFT code and BoltzTraP2 26.3.1", "known_error": "In our tests on 28 metals, its plasma frequencies missed the measured ones by 13% in the median and were mostly too high, most of all in the magnets Fe and FeSn, at 1.7 and 2.6 times the measured."}, "notes": ["BoltzTraP2 interpolated the bands from 2719 irreducible k-points. The sums over the Fermi surface are at 300 K, without spin–orbit coupling. The plasma frequency is Drude's, unscreened. All electrons are taken to have one mean free path λ, which isn't calculated. Correlations that make electrons heavier are left out."], "values": {"plasma_frequency_eV": 4.99, "rms_fermi_velocity_1e5_m_per_s": 6.83, "resistivity_times_mean_free_path_1e-16_ohm_m2": 14.4, "lowest_plasma_frequency_eV": 4.81, "highest_plasma_frequency_eV": 5.33, "resistivity_times_mean_free_path_along_best_axis_1e-16_ohm_m2": 13.2, "resistivity_times_mean_free_path_along_worst_axis_1e-16_ohm_m2": 15.1}, "structure": {"cell": {"a": 4.141, "c": 10.459}, "sites": [["La", "2d", "1/3", "2/3", 0.327], ["Lu", "1a", 0, 0, 0], ["Se", "1b", 0, 0, 0.5], ["Se", "2d", "1/3", "2/3", 0.8564]], "relaxed_in": "r²SCAN+rVV10", "starting_structure": "a calculated one from the Open Quantum Materials Database"}, "ground_state": {"method": "r²SCAN+rVV10", "program": "dft", "energy_above_hull_meV_per_atom": 9, "magnetic_order": "none"}, "notes_on_the_results": {"notes": ["The plasma frequency is 4.81 eV in the ab plane and 5.33 along c, with a root mean square of 4.99. On their own k-mesh, these sums have 0.53 states per eV and atom at the Fermi level.", "The resistivity times λ is 15.1 × 10⁻¹⁶ Ω m² in the ab plane and 13.2 along c, with a harmonic mean of 14.4."]}, "run_times": {"this_property": ["r²SCAN+rVV10 single point with band energies (6 atoms, 400 k-points, bands at 68 k-points): 24 s on 4 vCPUs (Intel Xeon).", "r²SCAN+rVV10 single point with band energies, 9 runs (6 atoms, 400 k-points): from 5 s (bands at 320 k-points) to 25 s (bands at 1,359 k-points) on 16 vCPUs, summing to 2.3 min.", "BoltzTraP2, band interpolation and Boltzmann transport, 5 runs (6 atoms, 5 bands): from 5 s (68 irreducible k-points) to 45 s (2,719 irreducible k-points) on 4 vCPUs (AMD EPYC), summing to 74 s.", "Together these used 44 vCPU-minutes."]}}